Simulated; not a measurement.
{"material": "A free film of α-PbO₂-type (Pbcn) TiO2 with (001) faces, 6 layers of cations thick, at its crystal's own lattice, bare", "series": ["A free film of TiO2, about 1.5 nm thick, at its crystal's own lattice, bare. What changes is the phase and its face.", "A free film of a compound in the phase α-PbO₂-type (Pbcn) with (001) faces, 6 layers of cations thick, at its crystal's own lattice, bare. What changes is the compound.", "A free film of α-PbO₂-type (Pbcn) TiO2 with (001) faces, at its crystal's own lattice, bare. What changes is the thickness."], "method": "Plane-wave PAW DFT in VASP 6.6.1, with static nuclei and a 600 eV cutoff, on a neutral periodic film of Ti12O24 with 14 Å of vacuum and a dipole correction. It was cut from the crystal's r²SCAN+rVV10 structure (indexed on a cell of 4.535, 5.497 and 4.885 Å at 90.0°, 90.0° and 90.0°), with a face of 4.535 × 5.497 Å at 90.0°. Energies are on a 2×2 k-mesh that is shifted off Γ. Levels are on a 4×2 one with Γ, which can miss a band's edge, and so are HSE06's energies, as differences from r²SCAN+rVV10's. One-shot HSE06 is HSE06's energy and levels on r²SCAN+rVV10's orbitals, without self-consistency. There is no vibrational energy, substrate or electrode. The learned potential PET-MAD, with an electrostatic term of ours, relaxed 149 arrangements of a face on 1 cut between the layers of cations, with the inside held, and then 10 whole films. It also relaxed 20 starts made from the forms that like films take at another thickness or strain, in a smaller cell or in a like compound. With steps from PET-MAD, r²SCAN+rVV10 relaxed 1 structure. No larger cell was searched, and no other phase unless this film or a like one fell into it. Every atom was free, with no symmetry. The other functionals' values are single points on that structure and on its crystal's. By our own marks, a film keeps its phase if at most a twentieth of its middle layers' bonds break, as few are new, and as vectors they lie within 0.35 Å of the crystal's on average. A bond that moves by over 1.2 Å counts as broken.", "known_errors": ["r²SCAN+rVV10's bare surface energies, as means over Wulff shapes, against 17 measured on oxides, nearly all by calorimetry on powders: 28% off on average (our mark is 25%), and 7 are too large in size; the changes between them are 79% off (mark 50%), and 37 of 49 go the right way. This missed our marks. The measurements disagree too: monoclinic ZrO2 has 3.45 J/m² by its heat of solution (Radha et al., 2009), and 1.93 by that of adsorbing water (Drazin and Castro, 2015).", "r²SCAN+rVV10's shifts of the outer atoms, against 18 from diffraction on TiO2, Al2O3, MgO and ZnO: 64% off on average (our mark is 40%), and 12 are too large in size; 16 of 18 have the right sign. This missed our marks.", "The crystals' ionisation energies in HSE06, one-shot or self-consistent, against 9 from photoemission on oxides and GaN: 7% off on average (our mark is 10%), and 3 are too large in size; the changes between them are 71% off (mark 50%), and 24 of 27 go the right way. This missed our marks.", "A search with twice the effort, from another seed, found a lower form, by over 0.02 J/m², in 0 of 40 bare films that keep their phase. The largest gain was 0.00 J/m², or 0% of their mean surface energy.", "The records give the forms so found, but a film with no such start may have missed as much.", "In PBEsol, Quantum ESPRESSO's energies for each area differ from VASP's by 1.1% on average, in 82 of our bare films.", "On average over the 83 of our bare TiO2 films that had both, one-shot HSE06 differs from self-consistent HSE06 by 1.2% in the energy for each area, -0.04 eV (-0.4%) in the ionisation energy and +0.40 eV (+10.1%) in the gap.", "All these functionals put the anatase, brookite and α-PbO₂-type crystals under rutile, but calorimetry has the first two 27 and 7 meV per cation over it (Ranade et al., 2002), so comparisons of TiO2's phases are biased against rutile."], "thickness_at_the_crystal's_density_nm": 1.47, "r²SCAN+rVV10_phase": "Of the 36 bonds that its middle has as cut, it has broken 0, and it has made 0 new. As vectors they lie 0.10 Å from the crystal's. The coordination there is 5.5. So it keeps its phase.", "energies": {"about": "The film's energy over that of its crystal, for the area of its two faces, so it's their mean.", "surface_energy_J_per_m2": {"r²SCAN+rVV10": 1.544, "r²SCAN": 1.306, "PBEsol": 1.196, "LDA": 1.443, "one-shot HSE06": 1.159, "HSE06": 1.166, "spread_as_percent_of_the_main_value": 25}, "the_compound's_usual_phase": "rutile (P4₂/mnm)", "the_film's_energy_over_that_phase's_crystal_meV_per_cation": {"r²SCAN+rVV10": 373.7, "r²SCAN": 319.1, "PBEsol": 287.1, "LDA": 345.9, "one-shot HSE06": 291.9, "HSE06": 295.6}, "its_own_crystal's_part_of_that_meV_per_cation": {"r²SCAN+rVV10": -26.6, "r²SCAN": -19.5, "PBEsol": -23.0, "LDA": -28.2, "one-shot HSE06": -8.7, "HSE06": -6.7}}, "r²SCAN+rVV10_stress": {"about": "The film's stress beyond its crystal's, as the mean of its two faces. It's positive where a face would shrink, and x is along the cell's first axis.", "surface_stress_N_per_m": {"xx": 0.43, "yy": 0.5, "xy": 0.0}}, "levels_eV": {"the_top's_vacuum_over_the_bottom's": {"r²SCAN+rVV10": 0.0, "r²SCAN": 0.0, "PBEsol": 0.0, "LDA": 0.0, "HSE06": 0.0}, "about_the_edges": "Against the vacuum beside each face. The film's own edges are its last filled and first empty levels, wherever in the film they lie. The crystal's edges are those of the bulk, placed by the mean potential at the middle layers' cations, so they leave out surface states and confinement.", "the_film's_own_edges": {"r²SCAN+rVV10": {"top": {"ionisation_energy": 7.28, "electron_affinity": 4.36}, "bottom": {"ionisation_energy": 7.28, "electron_affinity": 4.36}, "gap": 2.92}, "one-shot HSE06": {"top": {"ionisation_energy": 7.97, "electron_affinity": 3.45}, "bottom": {"ionisation_energy": 7.98, "electron_affinity": 3.45}, "gap": 4.52}, "HSE06": {"top": {"ionisation_energy": 8.0, "electron_affinity": 3.9}, "bottom": {"ionisation_energy": 8.0, "electron_affinity": 3.9}, "gap": 4.1}}, "the_crystal's_edges": {"r²SCAN+rVV10": {"top": {"ionisation_energy": 7.44, "electron_affinity": 4.39}, "bottom": {"ionisation_energy": 7.44, "electron_affinity": 4.39}, "gap": 3.05}, "one-shot HSE06": {"top": {"ionisation_energy": 8.1, "electron_affinity": 3.51}, "bottom": {"ionisation_energy": 8.1, "electron_affinity": 3.51}, "gap": 4.59}, "HSE06": {"top": {"ionisation_energy": 8.14, "electron_affinity": 3.94}, "bottom": {"ionisation_energy": 8.14, "electron_affinity": 3.94}, "gap": 4.2}}}, "r²SCAN+rVV10_structure": {"about": "Coordinations are Hoppe's effective ones, with their weighted bond lengths. An anion's charge is Bader's, with its hydrogens'. A face's anions are those down to 1.2 Å under its outer layer of cations.", "space_group_within_0.05_A": "P2_1/c", "its_cut_leaves_two_like_faces": true, "the_crystal": {"coordination": 5.6, "bond_A": 1.941, "bader_charge_e": 2.35, "anions": ["8 O on 3 cations at 1.97 Å, -1.18 e"]}, "layers_of_cations_from_the_top": {"coordination": [4.3, 5.5, 5.5, 5.5, 5.5, 4.3], "bond_A": [1.876, 1.936, 1.938, 1.938, 1.935, 1.876], "bader_charge_e": [2.29, 2.34, 2.35, 2.35, 2.34, 2.29]}, "spacings_between_them_A": [2.364, 2.504, 2.404, 2.504, 2.364], "their_changes_from_the_crystal's_percent": [-3.2, 2.5, -1.6, 2.5, -3.2], "each_face's_anions_and_any_foreign_ones_inside": {"top": ["2 O on 2 cations at 1.84 Å, -1.09 e", "2 O on 3 cations at 2.02 Å, -1.22 e"], "bottom": ["2 O on 2 cations at 1.84 Å, -1.09 e", "2 O on 3 cations at 2.02 Å, -1.22 e"]}, "cell_A": [[4.535, 0.0, 0.0], [0.0, 5.497, 0.0], [0.0, 0.0, 27.8]], "fractional_positions": {"O": "0.2284 0.5791 0.7483; 0.2631 0.0790 0.7481; 0.7786 0.1163 0.6928; 0.7129 0.6163 0.6927; 0.2643 0.3656 0.6603; 0.2265 0.8654 0.6602; 0.7229 0.3762 0.6024; 0.7680 0.8761 0.6024; 0.2221 0.1117 0.5739; 0.2694 0.6117 0.5738; 0.7638 0.1159 0.5143; 0.7276 0.6159 0.5142; 0.2634 0.3802 0.4858; 0.2273 0.8802 0.4857; 0.7217 0.3844 0.4262; 0.7690 0.8844 0.4261; 0.2231 0.1200 0.3976; 0.2681 0.6200 0.3976; 0.7645 0.1308 0.3398; 0.7267 0.6306 0.3397; 0.2781 0.3798 0.3073; 0.2125 0.8798 0.3072; 0.7281 0.9171 0.2519; 0.7625 0.4170 0.2517", "Ti": "0.4415 0.3324 0.7183; 0.0498 0.8319 0.7183; 0.9669 0.1570 0.6333; 0.5242 0.6570 0.6333; 0.4781 0.3206 0.5432; 0.0129 0.8206 0.5432; 0.9782 0.1755 0.4568; 0.5131 0.6755 0.4568; 0.4668 0.3391 0.3667; 0.0241 0.8391 0.3667; 0.9413 0.1644 0.2817; 0.5495 0.6639 0.2816"}}, "run_times": ["a crystal's r²SCAN+rVV10 relaxation in VASP, with steps from PET-MAD (12 atoms): 394 s on 16 vCPUs (AMD EPYC).", "a search of the faces with the learned potential PET-MAD, 2 runs (36 atoms): 157 to 259 s each on 16 vCPUs (AMD EPYC, Intel Xeon).", "a film's r²SCAN+rVV10 relaxation in VASP, with steps from PET-MAD (36 atoms): 855 s on 16 vCPUs (AMD EPYC).", "relaxations with the learned potential PET-MAD, 2 runs (36 atoms): 34 to 44 s each on 8 vCPUs (AMD EPYC).", "a film's single points in VASP, in r²SCAN+rVV10, r²SCAN, PBEsol and the LDA, with Bader's charges by critic2 (36 atoms): 653 s on 16 vCPUs (AMD EPYC).", "a film's one-shot HSE06 single point in VASP, after one in r²SCAN+rVV10 (36 atoms): 918 s on 16 vCPUs (AMD EPYC).", "a film's HSE06 single point in VASP, after one in r²SCAN+rVV10 (36 atoms): 7,238 s on 32 vCPUs (AMD EPYC).", "a crystal's single points in VASP, in r²SCAN+rVV10, r²SCAN, PBEsol and the LDA, with Bader's charges by critic2, 2 runs (6 to 12 atoms): 170 to 211 s each on 8 vCPUs (AMD EPYC).", "a crystal's one-shot HSE06 single point in VASP, after one in r²SCAN+rVV10, 2 runs (6 to 12 atoms): 256 to 351 s each on 8 vCPUs (AMD EPYC).", "a crystal's HSE06 single point in VASP, after one in r²SCAN+rVV10, 3 runs (6 to 12 atoms): 2,179 to 2,977 s each on 32 vCPUs (AMD EPYC, Intel Xeon).", "a crystal's single points in VASP, in r²SCAN+rVV10, r²SCAN, PBEsol and the LDA, with Bader's charges by critic2 (12 atoms): 270 s on 16 vCPUs (AMD EPYC).", "a crystal's one-shot HSE06 single point in VASP, after one in r²SCAN+rVV10 (12 atoms): 201 s on 16 vCPUs (Intel Xeon).", "a crystal's r²SCAN+rVV10 relaxation in VASP, with steps from PET-MAD (6 atoms): 218 s on 8 vCPUs (AMD EPYC)."]}